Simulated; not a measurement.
{"formula": "Ge", "space_group": "Fd-3m", "property": "a dopant's or impurity's charge states, levels and formation energy", "of": {"defect": "Cr on Ge's site"}, "series": ["Guests on Ge's site in Ge (Fd-3m)", "Cr on Ge's site in different crystals"], "results": {"r²SCAN": {"method": {"name": "r²SCAN supercell at one k-point, searched from several starting structures in PBEsol, corrected for its size, and set against HSE06's band edges, with the energies of the states that are stable or nearly so from a larger supercell of 128 atoms at four k-points", "program": "VASP 6.6.1 for the supercells and the alignment of the band edges, and our DFT code for the host's permittivities, gap in HSE06 and competing phases, with our own scripts for the search, the relaxations and the size correction", "known_error": "As it's run here, against 45 measured levels of 3d metals on a site (19 in Si or Ge), this method was 0.21 eV off on average, or 17% of the gap (101% at worst), and mostly too high, where guessing mid-gap is 24% off. Any that it didn't find in the gap (8) count as at its edge. That missed our pass mark, since it often mistook the change from one guest to another. As it's run here, 30 levels of 3d metals were 0.19 eV from measured ones on average, or 22% of their mean depth, and mostly too high. Any that it didn't find in the gap (1) count as at its edge. For impurities of all sorts it missed our pass mark in Ge, since it lacked over a fifth of the levels and it often mistook the change from one guest to another: 29 levels were 24% of the gap off on average, and mostly too high. The tests of the method as it's run here weren't blind: the calculation, and our rules for which values count, were refined after results on those cases had been seen, though nothing was fitted to them. With earlier builds and no larger supercell, a blind test passed our mark on 28 levels of Ti to Cu, nearly all in tetrahedral semiconductors, whose depths were 0.18 eV from measured ones on average (21% of the mean depth), though both in gaps of over 3.5 eV were 0.8 eV too high. Formation energies were checked only for 8 interstitial 3d metals in Si, and were 0.43 eV (16%) from measured ones on average, and mostly too low.", "formation_energies": "They are VASP's, all lowered by 0.03 eV, which is our DFT code's difference from it on single points at a charge of −1, each with its own elements. That is because VASP's PAW files here are lighter."}, "values": {"host_band_gap_in_HSE06_eV": 0.76, "stable_charges": [0, -1], "further_charges_may_be_stable": true, "transition_levels": [{"charges": "0/-1", "above_valence_band_eV": 0.35, "below_conduction_band_eV": 0.41}], "formation_energy_with_fermi_level_at_valence_band_top_eV": {"0": 1.85, "-1": 2.2, "-2": 3.03}, "formation_energy_with_fermi_level_in_mid_gap_eV": 1.82, "growth_for_these_energies": {"favours_the_defect": "most", "chemical_potentials_from_elements_at_0_K_eV": {"Cr": -0.02, "Ge": 0.0}, "in_equilibrium_with": ["solid Cr₅Ge₃ from the Materials Project"]}, "unpaired_electrons": {"0": 2, "-1": 3}}, "bader_charges": {"method": "Bader's partition of r²SCAN's density in our DFT code, on VASP's structures and spins, in units of e. They are usually much smaller than formal charges.", "by_the_cell's_charge": {"0": {"guest": 0.76, "atom_that_it_replaces": 0.0, "nearest_neighbours": [{"element": "Ge", "count": 4, "mean_charge": -0.2, "in_the_perfect_crystal": 0.0}]}, "−1": {"guest": 0.73, "atom_that_it_replaces": 0.0, "nearest_neighbours": [{"element": "Ge", "count": 4, "mean_charge": -0.21, "in_the_perfect_crystal": 0.0}]}}}, "second_code": {"method": "Our DFT code repeated the stable states in r²SCAN as single points on VASP's structures and spins, with its own PAW files and its own energies of the elements. It then searched each for a lower electronic state, with the spin free and the atoms held. The structures, the band edges, any change in a larger supercell and any hydrogen-like estimate are taken from the first calculation, so those aren't checked.", "levels_above_valence_band": {"(0/−1)": {"VASP_eV": 0.35, "dft_eV": 0.34, "difference_as_percent_of_the_gap": -0.5}}, "formation_energy_from_the_elements_in_mid_gap": {"VASP_eV": 1.83, "dft_eV": 1.8, "difference_as_percent": -1.6}, "search_by_charge": {"0": "It found no state more than 0.05 eV lower.", "−1": "It found no state more than 0.05 eV lower."}}}, "HSE06": {"method": {"name": "HSE06 supercell at one k-point, with the atoms relaxed from where r²SCAN left them after a search in PBEsol, and corrected for its size, with r²SCAN's changes of energy in a larger supercell of 128 atoms at four k-points", "program": "Our DFT code, after the semilocal runs in VASP 6.6.1, with our own scripts for the search, the relaxations and the size correction", "known_error": "As it's run here, against 45 measured levels of 3d metals on a site (19 in Si or Ge), this method was 0.18 eV off on average, or 16% of the gap (101% at worst), where guessing mid-gap is 24% off. Any that it didn't find in the gap (7) count as at its edge. That missed our pass mark, since it often mistook the change from one guest to another. As it's run here, 30 levels of 3d metals were 0.18 eV from measured ones on average, or 21% of their mean depth. Any that it didn't find in the gap (5) count as at its edge. For impurities of all sorts it missed our pass mark in Ge, since it lacked over a fifth of the levels and it often mistook the change from one guest to another: 30 levels were 24% of the gap off on average, and mostly too high. The tests of the method as it's run here weren't blind: the calculation, and our rules for which values count, were refined after results on those cases had been seen, though nothing was fitted to them."}, "values": {"host_band_gap_eV": 0.76, "stable_charges": [0, -1], "further_charges_may_be_stable": true, "transition_levels": [{"charges": "0/-1", "above_valence_band_eV": 0.26, "below_conduction_band_eV": 0.5}], "capture_of_a_carrier": {"check_of_the_relaxation_energy": {"method": "r²SCAN in VASP, on its own structures, corrected for each cell's size", "in_the_first_supercell_at_one_k_point_eV": 0.16, "in_128_atoms_with_four_k_points_eV": 0.05, "note": "If the defect's level is nearly degenerate, those four can hide a real Jahn–Teller distortion, and that cell's value may itself be too low."}, "doubt": "In r²SCAN a larger supercell with four k-points makes the relaxation energy 69% lower. If the defect's level is nearly degenerate, those four can hide a real Jahn–Teller distortion, and that cell's value may itself be too low. Neither cell's value is known to be right. This capture's own is the first cell's, so it and the distance, Huang–Rhys factor, barrier and emission that go with it can't be trusted. The zero-phonon line doesn't depend on it.", "charge_before": 0, "captures": "electron", "zero_phonon_line_eV": 0.5, "relaxation_energy_eV": 0.13, "mean_phonon_energy_meV": 20, "huang_rhys_factor": null, "classical_barrier_to_nonradiative_capture_eV": null, "emission_peak_if_radiative_eV": null, "emission_width_at_300_K_eV": null}}}, "DD-RSH-CAM": {"method": {"name": "DD-RSH-CAM supercell at one k-point, with the atoms relaxed from where r²SCAN left them after a search in PBEsol, and corrected for its size, with r²SCAN's changes of energy in a larger supercell of 128 atoms at four k-points", "program": "Our DFT code, after the semilocal runs in VASP 6.6.1, with our own scripts for the search, the relaxations and the size correction", "known_error": "As it's run here, against 42 measured levels of 3d metals on a site (19 in Si or Ge), this method was 0.23 eV off on average, or 19% of the gap (89% at worst), where guessing mid-gap is 24% off. Any that it didn't find in the gap (7) count as at its edge. That missed our pass mark, since it often mistook the change from one guest to another. It gave no value for 3 more. As it's run here, 27 levels of 3d metals were 0.44 eV from measured ones on average, or 51% of their mean depth. We count that as a miss. Any that it didn't find in the gap (7) count as at its edge. It gave no value for 3 more, which may be the harder ones. For impurities of all sorts it missed our pass mark in Ge, since it lacked over a fifth of the levels and it often mistook the change from one guest to another: 30 levels were 23% of the gap off on average, and mostly too high. The tests of the method as it's run here weren't blind: the calculation, and our rules for which values count, were refined after results on those cases had been seen, though nothing was fitted to them."}, "values": {"host_band_gap_eV": 0.71, "stable_charges": [0, -1, -2], "further_charges_may_be_stable": true, "transition_levels": [{"charges": "0/-1", "above_valence_band_eV": 0.23, "below_conduction_band_eV": 0.48}, {"charges": "-1/-2", "above_valence_band_eV": 0.68, "below_conduction_band_eV": 0.04}], "capture_of_a_carrier": {"check_of_the_relaxation_energy": {"method": "r²SCAN in VASP, on its own structures, corrected for each cell's size", "in_the_first_supercell_at_one_k_point_eV": 0.16, "in_128_atoms_with_four_k_points_eV": 0.05, "note": "If the defect's level is nearly degenerate, those four can hide a real Jahn–Teller distortion, and that cell's value may itself be too low."}, "doubt": "In r²SCAN a larger supercell with four k-points makes the relaxation energy 69% lower. If the defect's level is nearly degenerate, those four can hide a real Jahn–Teller distortion, and that cell's value may itself be too low. Neither cell's value is known to be right. This capture's own is the first cell's, so it and the distance, Huang–Rhys factor, barrier and emission that go with it can't be trusted. The zero-phonon line doesn't depend on it.", "charge_before": 0, "captures": "electron", "zero_phonon_line_eV": 0.48, "relaxation_energy_eV": 0.12, "mean_phonon_energy_meV": 21, "huang_rhys_factor": null, "classical_barrier_to_nonradiative_capture_eV": null, "emission_peak_if_radiative_eV": null, "emission_width_at_300_K_eV": null}}}}, "formation_energy_from_the_elements_in_mid_gap": {"about": "The guest comes from its element at 0 K, and any atom that it replaces returns to its own, so no compound limits their chemical potentials. The Fermi level is in the middle of HSE06's gap, and each method has its own lowest charge there. The elements have r²SCAN's structures and magnetic orders in each method, but for weak moments and moves worth under 0.05 eV, and any change that r²SCAN found in a larger supercell is added in each. Unless it's noted otherwise, the r²SCAN and rev-vdW-DF2 values are VASP's, shifted by our DFT code's difference from it on single points in r²SCAN. The HSE06 value comes from the same code and supercells as its levels, with no dispersion forces. The rev-vdW-DF2 value comes from single points in VASP on r²SCAN's structures and spins, at each charge within 0.5 eV of the lowest in r²SCAN. HSE06's and rev-vdW-DF2's formation energies haven't been checked against measurements. The charge in mid-gap is −1 in r²SCAN, −1 in HSE06, 0 in rev-vdW-DF2. HSE06's value rests on elemental Cr, and a hybrid is poorly suited to a magnetic metal.", "r²SCAN": {"program": "VASP, shifted towards our DFT code", "charge": -1, "energy_eV": 1.8}, "HSE06": {"program": "our DFT code", "charge": -1, "energy_eV": 1.91, "by_charge_with_fermi_level_at_valence_band_top_eV": {"0": 2.03, "−1": 2.29}}, "rev-vdW-DF2": {"program": "VASP, shifted towards our DFT code", "charge": 0, "energy_eV": 1.98}, "agreement": {"on_the_sign": "they agree", "spread_eV": 0.18, "spread_as_percent_of_the_mean_size": 9}}, "explaining_quantities": {"about": "These are for the first supercell, and the charges that came out stable, except those whose energy is only an estimate. Each functional relaxes from the last one's structure, and stops once it's predicted to gain under 8 meV more (16 in r²SCAN, after its first step), so distances may be a few hundredths of an Å off its own minimum, or still the last one's. One k-point can split bonds that should be equal, by as much as 6% for a soft centre in a narrow gap, and so a splitting of that size doesn't show a real distortion. A guest's move off its site may be false too. Orbitals are Kohn–Sham ones at the supercell's one k-point, which misses the band edges, and count from that functional's own valence-band top with no correction for the cell's charge, so they aren't transition levels. The nearest atoms needn't all be bonded.", "host_band_edges_on_r²SCAN's_structure_with_the_mean_potentials_aligned": {"r²SCAN": {"valence_band_top_eV": 0.0, "conduction_band_bottom_eV": 0.39}, "HSE06": {"valence_band_top_eV": -0.14, "conduction_band_bottom_eV": 0.62}}, "host_static_permittivity_in_r²SCAN_principal_values": [17.6, 17.6, 17.6], "r²SCAN": {"moments_and_shares": "within VASP's atomic spheres", "nearest_atoms_of_the_replaced_atom_Å": {"Ge": [2.45, 2.45, 2.46, 2.46]}, "by_charge": {"0": {"nearest_atoms_Å": {"Ge": [2.44, 2.45, 2.46, 2.46]}, "largest_move_of_a_host_atom_Å": 0.1, "the_cell's_moment_μB": 2, "moment_on_the_guest_μB": 2.76, "highest_filled_orbital": {"eV": -0.21, "percent_on_the_guest": 9}, "lowest_empty_orbital": {"eV": 0.16, "percent_on_the_guest": 47}}, "-1": {"nearest_atoms_Å": {"Ge": [2.42, 2.43, 2.43, 2.44]}, "guest_off_its_site_Å": 0.02, "largest_move_of_a_host_atom_Å": 0.09, "the_cell's_moment_μB": 3, "moment_on_the_guest_μB": 2.96, "highest_filled_orbital": {"eV": -0.05, "percent_on_the_guest": 42}, "lowest_empty_orbital": {"eV": 0.54, "percent_on_the_guest": 41}}}}, "HSE06": {"moments_and_shares": "Hirshfeld's and Voronoi's, in our DFT code", "nearest_atoms_of_the_replaced_atom_Å": {"Ge": [2.45, 2.45, 2.46, 2.46]}, "by_charge": {"0": {"nearest_atoms_Å": {"Ge": [2.47, 2.47, 2.48, 2.48]}, "largest_move_of_a_host_atom_Å": 0.1, "the_cell's_moment_μB": 2, "moment_on_the_guest_μB": 3.26, "highest_filled_orbital": {"eV": -0.25, "percent_on_the_guest": 6}, "lowest_empty_orbital": {"eV": 0.49, "percent_on_the_guest": 36}}, "-1": {"nearest_atoms_Å": {"Ge": [2.44, 2.45, 2.46, 2.46]}, "guest_off_its_site_Å": 0.04, "largest_move_of_a_host_atom_Å": 0.1, "the_cell's_moment_μB": 3, "moment_on_the_guest_μB": 3.46, "highest_filled_orbital": {"eV": -0.21, "percent_on_the_guest": 6}, "lowest_empty_orbital": {"eV": 0.91, "percent_on_the_guest": 34}}}}, "DD-RSH-CAM": {"moments_and_shares": "Hirshfeld's and Voronoi's, in our DFT code", "nearest_atoms_of_the_replaced_atom_Å": {"Ge": [2.45, 2.45, 2.46, 2.46]}, "by_charge": {"0": {"nearest_atoms_Å": {"Ge": [2.5, 2.5, 2.5, 2.5]}, "largest_move_of_a_host_atom_Å": 0.14, "the_cell's_moment_μB": 2, "moment_on_the_guest_μB": 3.5, "highest_filled_orbital": {"eV": -0.14, "percent_on_the_guest": 6}, "lowest_empty_orbital": {"eV": 0.45, "percent_on_the_guest": 24}}, "-1": {"nearest_atoms_Å": {"Ge": [2.45, 2.46, 2.48, 2.48]}, "guest_off_its_site_Å": 0.03, "largest_move_of_a_host_atom_Å": 0.1, "the_cell's_moment_μB": 3, "moment_on_the_guest_μB": 3.68, "highest_filled_orbital": {"eV": -0.11, "percent_on_the_guest": 6}, "lowest_empty_orbital": {"eV": 0.93, "percent_on_the_guest": 34}}, "-2": {"nearest_atoms_Å": {"Ge": [2.43, 2.43, 2.44, 2.45]}, "guest_off_its_site_Å": 0.05, "largest_move_of_a_host_atom_Å": 0.09, "the_cell's_moment_μB": 4, "moment_on_the_guest_μB": 3.83, "highest_filled_orbital": {"eV": 0.1, "percent_on_the_guest": 21}, "lowest_empty_orbital": {"eV": 1.33, "percent_on_the_guest": 1}}}}}, "structure": {"host": {"relaxed_in": "r²SCAN", "relaxed_by": "our DFT code", "origin_choice": 2, "cell": {"a": 5.676}, "sites": [["Ge", "8a", 0.125, 0.125, 0.125]], "starting_structure": "a measured one from the Crystallography Open Database"}, "defect_in_r²SCAN": {"supercell_vectors_Å": [[8.515, -8.515, 0.0], [8.515, 0.0, 8.515], [0.0, -8.515, 8.515]], "the_16_nearest_atoms_from_the_guest_by_charge_Å": {"0": [["Ge", -1.44, 1.48, 1.3], ["Ge", 1.48, -1.45, 1.3], ["Ge", -1.35, -1.35, -1.55], ["Ge", 1.36, 1.36, -1.53], ["Ge", -2.84, 0.01, 2.71], ["Ge", 0.01, -2.84, 2.71], ["Ge", 0.02, 2.87, 2.71], ["Ge", 2.87, 0.01, 2.71], ["Ge", -2.81, -2.82, -0.18], ["Ge", 2.84, 2.84, -0.18], ["Ge", -2.84, 2.87, -0.16], ["Ge", 2.87, -2.84, -0.16], ["Ge", -2.82, 0.02, -2.97], ["Ge", 0.03, -2.82, -2.97], ["Ge", 0.0, 2.84, -2.97], ["Ge", 2.84, 0.0, -2.97]], "-1": [["Ge", -1.44, -1.44, -1.32], ["Ge", 1.44, 1.42, -1.34], ["Ge", -1.42, 1.39, 1.41], ["Ge", 1.4, -1.42, 1.41], ["Ge", 0.04, 2.82, -2.8], ["Ge", -2.83, -0.04, -2.79], ["Ge", -0.03, -2.84, -2.79], ["Ge", 2.84, 0.03, -2.8], ["Ge", -0.01, 2.82, 2.84], ["Ge", -2.84, 2.83, 0.01], ["Ge", 2.84, -0.03, 2.84], ["Ge", 2.84, -2.85, 0.01], ["Ge", 0.02, -2.85, 2.85], ["Ge", -2.84, 0.01, 2.85], ["Ge", 2.86, 2.85, 0.0], ["Ge", -2.87, -2.88, 0.0]]}}}, "notes": {"on all the methods": ["Charges from +2 to −2 were calculated, in a supercell of 54 atoms whose images lie 12.0 Å apart. There, at one mean-value k-point, away from Γ, VASP relaxed 48 defect structures with PBEsol, and then, with r²SCAN, the best at each charge that the defect held. A relaxation stops, often at its first step in the second functional, once it is predicted to gain under 4 meV more in the first or 8 meV in the second (16 after its first step), and that gain is counted. One that runs out of steps may have up to 50 meV left. The size correction (after Kumagai and Oba) uses a static permittivity of 17.6. Across a direct gap of only 0.35 eV that permittivity may be too large, and so the correction too small. Of the structures in PBEsol, 20 began from random distortions, at charges of 0, −1 and −2. Where PBEsol left other forms near the best there, the lowest few were relaxed in r²SCAN too. That stage found no clearly lower state that is counted.", "Only the nearest neighbours are listed, so longer bonds may be left out.", "Every value leaves out spin–orbit coupling, which in r²SCAN narrows the host's gap by 0.09 eV (26%).", "The host was relaxed with its symmetry kept. On a coarser k-mesh that both codes took, VASP's gap with the supercell's PAW files differs from our DFT code's in HSE06 by −0.033 eV (−4.3%), and in DD-RSH-CAM by −0.028 eV (−4.0%).", "DD-RSH-CAM's share of exact exchange comes from the electronic permittivity in r²SCAN, and wasn't made self-consistent. Fitted to the screening in the random-phase approximation on r²SCAN's bands, its inverse range is 1.20 Å⁻¹.", "On r²SCAN's lattice Ge's conduction-band bottom lies at Γ in r²SCAN, and in HSE06 the valleys at Γ and L are level to within 0.01 eV. A shallow donor's estimate takes the mass at Γ, which is much lighter, so it is too shallow.", "The search can still miss a lower structure. In 91 settled defects of a random sample, twelve further random starting structures at each charge that they held lowered the least energy at some Fermi level by over 0.1 eV in 11, in r²SCAN's first supercell. The median of those falls was 0.4 eV (17% of the gap), and the largest 1.9 eV. Counting unstable charges too, 27 of 424 states fell by over 0.1 eV. This record's values include no such further random structures.", "To scale any error here, 0.1 eV is 13% of this crystal's gap in HSE06. The tests and other runs of ours that the methods' notes cite mostly used earlier builds of the programs."], "on r²SCAN": ["At a charge of +1, HSE06's search found another spin lower, by up to 0.43 eV. That may not have been run or counted in r²SCAN, so its energy there may be too high, and a level wrong or missing.", "Aligned by the mean electrostatic potential, HSE06's valence-band top lies 0.14 eV below r²SCAN's, and its conduction-band bottom 0.23 eV above r²SCAN's, whose gap is 0.39 eV with the supercell's settings. Unless it is said below, a deep level stays put while those edges move, so its depth changes by that edge's shift.", "With r²SCAN, VASP also relaxed the states that are stable or nearly so in a larger supercell, of 128 atoms whose images lie 16.1 Å apart, and corrected them likewise. That changed their energies by +0.02 eV at 0, +0.11 eV at −1 and +0.09 eV at −2. In that cell they and the perfect crystal were last relaxed with four k-points in place of one, which by itself changed their energies by up to 0.07 eV. The results include those changes, while the structures and the relaxation that follows a capture are the first cell's. Any other charge takes the change of the nearest one that was repeated. Counting from the valence-band top, the first cell alone gave (0/−1) at 0.26 eV. A still larger cell might move the formation energy by up to as much again, either way.", "At a charge of 0, with two unpaired electrons and 78% of the atoms' spin on one Cr, it has 4 Ge at 2.45 Å, where Ge had 4 Ge at 2.46 Å. At a charge of −1, with three unpaired electrons and 84% of the atoms' spin on one Cr, it has 4 Ge at 2.43 Å, where Ge had 4 Ge at 2.46 Å.", "At a charge of 0 the defect can capture an electron from the conduction-band bottom, which frees 0.41 eV. The atoms then move, by 2.8 amu^½ Å in mass-weighted distance, and give 0.16 eV to phonons. By the forces that set off that motion, the phonons' mean energy is 21 meV. Any error in HSE06's gap passes into these energies. This isn't the light of a transition within Cr's own d or f shells, which wasn't calculated. In our tests of an earlier version of this method in GaN, emission peaks were 0.15 to 0.9 eV too low, or 4 to 26% of its gap. In r²SCAN a larger supercell with four k-points makes the relaxation energy 69% lower. If the defect's level is nearly degenerate, those four can hide a real Jahn–Teller distortion, and that cell's value may itself be too low. Neither cell's value is known to be right. This capture's own is the first cell's, so it and the distance, Huang–Rhys factor, barrier and emission that go with it can't be trusted. The zero-phonon line doesn't depend on it.", "Where Cr has a partly filled d or f shell, its levels are less sure, since r²SCAN misplaces such a shell. At a charge of +2 a state with two unpaired electrons lay lowest in PBEsol, but had some of its charge in a band. So the one that was kept, with four unpaired electrons, may be an excited state, and that charge more stable than it seems. At a charge of +1 a state with three unpaired electrons lay lowest in PBEsol, but had some of its charge in a band. So the one that was kept, with five unpaired electrons, may be an excited state, and that charge more stable than it seems.", "No formation energy is given at a charge of +2 or +1, where the spin that lay lowest in PBEsol had some of its charge in a band, so that the one that was kept may be an excited state.", "The chemical potentials rest on energies at 0 K in r²SCAN, by our DFT code, of the elements, the host and any competing phases, each relaxed within its symmetry and searched for lower magnetic states in small cells. Those phases were picked from lists of known and predicted crystals by earlier calculations and learned potentials' estimates, so one may have been missed. Unmeasured cells that seem to be only the host with a little of the guest weren't counted."], "on HSE06": ["Our DFT code then relaxed the perfect cell and seven of the defect's structures in HSE06, on the same lattice. The perfect cell's atoms hardly moved. The valence-band top is the perfect cell's highest level, moved by HSE06's step from its k-point to the true top, and the gap of 0.8 eV is HSE06's by our DFT code.", "At each structure's end our DFT code searched for a lower electronic state, with the net spin free. The atoms were held in that search, so it can miss a state that is lower only once they have moved. At a charge of +1 the state that counts is that search's, with three unpaired electrons, and lies 0.43 eV below the state with five unpaired electrons from which the search began, which is part of its gain on relaxing.", "With r²SCAN, VASP also relaxed the states that are stable or nearly so in a larger supercell, of 128 atoms whose images lie 16.1 Å apart, and corrected them likewise. That changed their energies by +0.02 eV at 0, +0.11 eV at −1 and +0.09 eV at −2. In that cell they and the perfect crystal were last relaxed with four k-points in place of one, which by itself changed their energies by up to 0.07 eV. HSE06 wasn't run in that cell, and its energies at those charges are given the same changes. Any other charge takes the change of the nearest one that was repeated.", "As the Fermi level rises through the gap, the defect's charge goes from 0 to −1. (0/−1) lies 0.26 eV above the valence-band top and 0.50 eV below the conduction-band bottom. No positive state was found to be stable in the gap (though the crossing (+1/0) lies only 0.14 eV inside the valence band).", "Counting from the valence-band top, the study from r²SCAN's energies, in the same gap, has (0/−1) at 0.35 eV.", "At a charge of 0, with two unpaired electrons and 72% of the atoms' spin on one Cr, it has 4 Ge at 2.48 Å, where Ge had 4 Ge at 2.46 Å. At a charge of −1, with three unpaired electrons and 85% of the atoms' spin on one Cr, it has 4 Ge at 2.45 Å, where Ge had 4 Ge at 2.46 Å.", "The defect's own relaxation in HSE06 gained 0.03 eV at +2, 0.48 eV at +1, 0.02 eV at 0, 0.01 eV at −1 and 0.01 eV at −2.", "At a charge of 0 the defect can capture an electron from the conduction-band bottom, which frees 0.50 eV. The atoms then move, by 3.1 amu^½ Å in mass-weighted distance, and give 0.13 eV to phonons. By the forces that set off that motion, the phonons' mean energy is 20 meV. Any error in HSE06's gap passes into these energies. This isn't the light of a transition within Cr's own d or f shells, which wasn't calculated. This hybrid's light, as it's calculated here, wasn't checked against measurement. In r²SCAN a larger supercell with four k-points makes the relaxation energy 69% lower. If the defect's level is nearly degenerate, those four can hide a real Jahn–Teller distortion, and that cell's value may itself be too low. Neither cell's value is known to be right. This capture's own is the first cell's, so it and the distance, Huang–Rhys factor, barrier and emission that go with it can't be trusted. The zero-phonon line doesn't depend on it.", "Where Cr has a partly filled d or f shell, its levels are less sure, since its starting structures and spins come from semilocal functionals, and a hybrid too can misplace such a shell."], "on DD-RSH-CAM": ["Our DFT code then relaxed the perfect cell and seven of the defect's structures in DD-RSH-CAM, on the same lattice. The perfect cell's atoms hardly moved. The valence-band top is the perfect cell's highest level, moved by DD-RSH-CAM's step from its k-point to the true top, and the gap of 0.7 eV is DD-RSH-CAM's by our DFT code. DD-RSH-CAM's share of exact exchange falls from 100% at short range to 6% at long range, which is the inverse of the crystal's electronic permittivity, and is half way between at 0.4 Å.", "At each structure's end our DFT code searched for a lower electronic state, with the net spin free. The atoms were held in that search, so it can miss a state that is lower only once they have moved. At a charge of +1 the state that counts is that search's, with three unpaired electrons, and lies 0.31 eV below the state with five unpaired electrons from which the search began, which is part of its gain on relaxing.", "With r²SCAN, VASP also relaxed the states that are stable or nearly so in a larger supercell, of 128 atoms whose images lie 16.1 Å apart, and corrected them likewise. That changed their energies by +0.02 eV at 0, +0.11 eV at −1 and +0.09 eV at −2. In that cell they and the perfect crystal were last relaxed with four k-points in place of one, which by itself changed their energies by up to 0.07 eV. DD-RSH-CAM wasn't run in that cell, and its energies at those charges are given the same changes. Any other charge takes the change of the nearest one that was repeated.", "As the Fermi level rises through the gap, the defect's charge goes from 0 to −1, then −2. (0/−1) lies 0.23 eV above the valence-band top and 0.48 eV below the conduction-band bottom. (−1/−2) lies 0.68 eV above the valence-band top and 0.04 eV below the conduction-band bottom. No positive state was found to be stable in the gap (though the crossing (+1/0) lies only 0.01 eV inside the valence band).", "Counting from the valence-band top, the study from r²SCAN's energies, in HSE06's gap of 0.8 eV, has (0/−1) at 0.35 eV. That puts (0/−1) 0.41 eV below HSE06's conduction-band bottom.", "At a charge of 0, with two unpaired electrons and 70% of the atoms' spin on one Cr, it has 4 Ge at 2.50 Å, where Ge had 4 Ge at 2.46 Å. At a charge of −1, with three unpaired electrons and 83% of the atoms' spin on one Cr, it has 4 Ge at 2.45 to 2.48 Å, where Ge had 4 Ge at 2.46 Å. At a charge of −2, with four unpaired electrons and 90% of the atoms' spin on one Cr, it has 4 Ge at 2.44 Å, where Ge had 4 Ge at 2.46 Å.", "The defect's own relaxation in DD-RSH-CAM gained 0.08 eV at +2, 0.38 eV at +1, 0.06 eV at 0, 0.03 eV at −1 and 0.03 eV at −2.", "At a charge of 0 the defect can capture an electron from the conduction-band bottom, which frees 0.48 eV. The atoms then move, by 2.8 amu^½ Å in mass-weighted distance, and give 0.12 eV to phonons. By the forces that set off that motion, the phonons' mean energy is 21 meV. Any error in DD-RSH-CAM's gap passes into these energies. This isn't the light of a transition within Cr's own d or f shells, which wasn't calculated. This hybrid's light, as it's calculated here, wasn't checked against measurement. In r²SCAN a larger supercell with four k-points makes the relaxation energy 69% lower. If the defect's level is nearly degenerate, those four can hide a real Jahn–Teller distortion, and that cell's value may itself be too low. Neither cell's value is known to be right. This capture's own is the first cell's, so it and the distance, Huang–Rhys factor, barrier and emission that go with it can't be trusted. The zero-phonon line doesn't depend on it.", "Where Cr has a partly filled d or f shell, its levels are less sure, since its starting structures and spins come from semilocal functionals, and a hybrid too can misplace such a shell. That near the conduction-band bottom, and at so high a charge, (−1/−2) may not lie in the gap at all, given the error of the correction for the cell's size."]}, "run_times": ["HSE06 single point, with a search for lower states, in our DFT code, 2 runs (54 atoms): 13 to 17 s each on one H100.", "HSE06 relaxation, with a search for lower states, in our DFT code, 6 runs (54 atoms): 10 to 27 s each on one H100.", "HSE06 band edges of the host in our DFT code (2 atoms): 6 s on 16 vCPUs (AMD EPYC).", "HSE06 relaxation, with a search for lower states, in our DFT code, 2 runs (54 atoms): 33 to 36 s each on one H200.", "DD-RSH-CAM single point, with a search for lower states, in our DFT code, 2 runs (54 atoms): 25 to 30 s each on one H100.", "DD-RSH-CAM relaxation, with a search for lower states, in our DFT code, 3 runs (54 atoms): 16 to 77 s each on one H200.", "DD-RSH-CAM band edges of the host in our DFT code (2 atoms): 6 s on 16 vCPUs (AMD EPYC).", "DD-RSH-CAM relaxation, with a search for lower states, in our DFT code, 5 runs (54 atoms): 35 to 52 s each on one H100.", "HSE06 relaxation, with a search for lower states, in our DFT code (54 atoms): 1,684 s on 8 vCPUs (Intel Xeon).", "DD-RSH-CAM relaxation, with a search for lower states, in our DFT code (54 atoms): 1,512 s on 8 vCPUs (AMD EPYC).", "HSE06 single point of a reference in our DFT code, 2 runs (2 atoms): 22 to 29 s each on 8 vCPUs (AMD EPYC).", "r²SCAN single point, with a search for lower states, in our DFT code, 3 runs (54 atoms): 40 to 65 s each on 8 vCPUs (AMD EPYC).", "r²SCAN single point of a reference in our DFT code, 2 runs (2 atoms): 3 to 8 s each on 8 vCPUs (AMD EPYC)."]}